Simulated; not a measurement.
{"series": "A free film of monoclinic (P2₁/c) HfO2 with (-111) faces, 3 layers of cations thick, bare", "what_changes": "the strain", "about": "These values are gathered from the members' own records, and the series may have further members that aren't given here. A pair of members is compared in the methods that have both. The methods disagree on it if two put it in opposite orders, each by more than any stated margin, and it's otherwise too close to tell if one is within that margin. Signs are counted likewise. A percentage is null where the mean size is within the margin. Agreement between methods doesn't show that they're right.", "quantities": [{"quantity": "the mean surface energy of its two faces, in J/m²", "methods_and_checks": ["Single points, in VASP unless another code is named, on r²SCAN+rVV10 structures that the learned potential PET-MAD searched, at 0 K with static nuclei. One-shot HSE06 is HSE06's energy and levels on r²SCAN+rVV10's orbitals, without self-consistency. r²SCAN+rVV10's bare surface energies, as means over Wulff shapes, against 17 measured on oxides, nearly all by calorimetry on powders: 28% off on average (our mark is 25%), and 7 are too large in size; the changes between them are 79% off (mark 50%), and 37 of 49 go the right way. This missed our marks. The measurements disagree too: monoclinic ZrO2 has 3.45 J/m² by its heat of solution (Radha et al., 2009), and 1.93 by that of adsorbing water (Drazin and Castro, 2015). r²SCAN+rVV10's shifts of the outer atoms, against 18 from diffraction on TiO2, Al2O3, MgO and ZnO: 64% off on average (our mark is 40%), and 12 are too large in size; 16 of 18 have the right sign. This missed our marks. A search with twice the effort, from another seed, found a lower form, by over 0.02 J/m², in 0 of 40 bare films that keep their phase. The largest gain was 0.00 J/m², or 0% of their mean surface energy. The records give the forms so found, but a film with no such start may have missed as much."], "members": [{"member": "at its crystal's own lattice", "r²SCAN+rVV10": 1.502, "r²SCAN": 1.265, "PBEsol": 1.181, "LDA": 1.398, "one-shot HSE06": 1.133, "HSE06": 1.129}, {"member": "with its lattice free", "r²SCAN+rVV10": 1.451, "r²SCAN": 1.227, "PBEsol": 1.128, "LDA": 1.3, "one-shot HSE06": 1.087, "HSE06": 1.083}], "agreement": {"margin": 0.02, "all methods": {"on_each_member's_sign": {"agree": 2, "disagree": 0}, "on_each_pair's_order": {"agree": 1, "disagree": 0}}, "r²SCAN against r²SCAN+rVV10": {"on_each_member's_sign": {"agree": 2, "disagree": 0}, "on_each_pair's_order": {"agree": 1, "disagree": 0}, "mean_difference": -0.231, "mean_absolute_difference_as_percent_of_the_mean_size": 15.6, "mean_absolute_difference_in_changes_between_members_as_percent_of_their_mean_size": 25.5}, "PBEsol against r²SCAN+rVV10": {"on_each_member's_sign": {"agree": 2, "disagree": 0}, "on_each_pair's_order": {"agree": 1, "disagree": 0}, "mean_difference": -0.322, "mean_absolute_difference_as_percent_of_the_mean_size": 21.8, "mean_absolute_difference_in_changes_between_members_as_percent_of_their_mean_size": 3.9}, "LDA against r²SCAN+rVV10": {"on_each_member's_sign": {"agree": 2, "disagree": 0}, "on_each_pair's_order": {"agree": 1, "disagree": 0}, "mean_difference": -0.128, "mean_absolute_difference_as_percent_of_the_mean_size": 8.6, "mean_absolute_difference_in_changes_between_members_as_percent_of_their_mean_size": 92.2}, "one-shot HSE06 against r²SCAN+rVV10": {"on_each_member's_sign": {"agree": 2, "disagree": 0}, "on_each_pair's_order": {"agree": 1, "disagree": 0}, "mean_difference": -0.367, "mean_absolute_difference_as_percent_of_the_mean_size": 24.8, "mean_absolute_difference_in_changes_between_members_as_percent_of_their_mean_size": 9.8}, "HSE06 against r²SCAN+rVV10": {"on_each_member's_sign": {"agree": 2, "disagree": 0}, "on_each_pair's_order": {"agree": 1, "disagree": 0}, "mean_difference": -0.371, "mean_absolute_difference_as_percent_of_the_mean_size": 25.1, "mean_absolute_difference_in_changes_between_members_as_percent_of_their_mean_size": 9.8}}}, {"quantity": "the film's energy over the compound's usual crystal, in meV per cation", "methods_and_checks": ["Single points, in VASP unless another code is named, on r²SCAN+rVV10 structures that the learned potential PET-MAD searched, at 0 K with static nuclei. One-shot HSE06 is HSE06's energy and levels on r²SCAN+rVV10's orbitals, without self-consistency. r²SCAN+rVV10's bare surface energies, as means over Wulff shapes, against 17 measured on oxides, nearly all by calorimetry on powders: 28% off on average (our mark is 25%), and 7 are too large in size; the changes between them are 79% off (mark 50%), and 37 of 49 go the right way. This missed our marks. The measurements disagree too: monoclinic ZrO2 has 3.45 J/m² by its heat of solution (Radha et al., 2009), and 1.93 by that of adsorbing water (Drazin and Castro, 2015). r²SCAN+rVV10's shifts of the outer atoms, against 18 from diffraction on TiO2, Al2O3, MgO and ZnO: 64% off on average (our mark is 40%), and 12 are too large in size; 16 of 18 have the right sign. This missed our marks. A search with twice the effort, from another seed, found a lower form, by over 0.02 J/m², in 0 of 40 bare films that keep their phase. The largest gain was 0.00 J/m², or 0% of their mean surface energy. The records give the forms so found, but a film with no such start may have missed as much."], "members": [{"member": "at its crystal's own lattice", "r²SCAN+rVV10": 680.7, "r²SCAN": 573.1, "PBEsol": 534.9, "LDA": 633.6, "one-shot HSE06": 513.2, "HSE06": 511.5}, {"member": "with its lattice free", "r²SCAN+rVV10": 657.3, "r²SCAN": 555.9, "PBEsol": 511.3, "LDA": 589.1, "one-shot HSE06": 492.5, "HSE06": 490.7}], "agreement": {"margin": 5.0, "all methods": {"on_each_member's_sign": {"agree": 2, "disagree": 0}, "on_each_pair's_order": {"agree": 1, "disagree": 0}}, "r²SCAN against r²SCAN+rVV10": {"on_each_member's_sign": {"agree": 2, "disagree": 0}, "on_each_pair's_order": {"agree": 1, "disagree": 0}, "mean_difference": -104.0, "mean_absolute_difference_as_percent_of_the_mean_size": 15.6, "mean_absolute_difference_in_changes_between_members_as_percent_of_their_mean_size": 26.5}, "PBEsol against r²SCAN+rVV10": {"on_each_member's_sign": {"agree": 2, "disagree": 0}, "on_each_pair's_order": {"agree": 1, "disagree": 0}, "mean_difference": -146.0, "mean_absolute_difference_as_percent_of_the_mean_size": 21.8, "mean_absolute_difference_in_changes_between_members_as_percent_of_their_mean_size": 0.9}, "LDA against r²SCAN+rVV10": {"on_each_member's_sign": {"agree": 2, "disagree": 0}, "on_each_pair's_order": {"agree": 1, "disagree": 0}, "mean_difference": -57.6, "mean_absolute_difference_as_percent_of_the_mean_size": 8.6, "mean_absolute_difference_in_changes_between_members_as_percent_of_their_mean_size": 90.2}, "one-shot HSE06 against r²SCAN+rVV10": {"on_each_member's_sign": {"agree": 2, "disagree": 0}, "on_each_pair's_order": {"agree": 1, "disagree": 0}, "mean_difference": -166.0, "mean_absolute_difference_as_percent_of_the_mean_size": 24.8, "mean_absolute_difference_in_changes_between_members_as_percent_of_their_mean_size": 11.5}, "HSE06 against r²SCAN+rVV10": {"on_each_member's_sign": {"agree": 2, "disagree": 0}, "on_each_pair's_order": {"agree": 1, "disagree": 0}, "mean_difference": -168.0, "mean_absolute_difference_as_percent_of_the_mean_size": 25.1, "mean_absolute_difference_in_changes_between_members_as_percent_of_their_mean_size": 11.1}}}, {"quantity": "the film's gap, in eV", "methods_and_checks": ["Single points, in VASP unless another code is named, on r²SCAN+rVV10 structures that the learned potential PET-MAD searched, at 0 K with static nuclei. One-shot HSE06 is HSE06's energy and levels on r²SCAN+rVV10's orbitals, without self-consistency. The crystals' ionisation energies in HSE06, one-shot or self-consistent, against 9 from photoemission on oxides and GaN: 7% off on average (our mark is 10%), and 3 are too large in size; the changes between them are 71% off (mark 50%), and 24 of 27 go the right way. This missed our marks. A search with twice the effort, from another seed, found a lower form, by over 0.02 J/m², in 0 of 40 bare films that keep their phase. The largest gain was 0.00 J/m², or 0% of their mean surface energy. The records give the forms so found, but a film with no such start may have missed as much. One-shot gaps are wider than self-consistent ones by 10% in TiO2, 32% in CeO2, and within 5% of them in our other compounds that had both."], "members": [{"member": "at its crystal's own lattice", "r²SCAN+rVV10": 4.44, "one-shot HSE06": 5.66, "HSE06": 5.55}, {"member": "with its lattice free", "r²SCAN+rVV10": 4.37, "one-shot HSE06": 5.59, "HSE06": 5.48}], "agreement": {"margin": 0.05, "all methods": {"on_each_member's_sign": {"agree": 2, "disagree": 0}, "on_each_pair's_order": {"agree": 1, "disagree": 0}}, "one-shot HSE06 against r²SCAN+rVV10": {"on_each_member's_sign": {"agree": 2, "disagree": 0}, "on_each_pair's_order": {"agree": 1, "disagree": 0}, "mean_difference": 1.22, "mean_absolute_difference_as_percent_of_the_mean_size": 27.7, "mean_absolute_difference_in_changes_between_members_as_percent_of_their_mean_size": 0.0}, "HSE06 against r²SCAN+rVV10": {"on_each_member's_sign": {"agree": 2, "disagree": 0}, "on_each_pair's_order": {"agree": 1, "disagree": 0}, "mean_difference": 1.11, "mean_absolute_difference_as_percent_of_the_mean_size": 25.2, "mean_absolute_difference_in_changes_between_members_as_percent_of_their_mean_size": 0.0}}}, {"quantity": "the crystal's ionisation energy through the film's faces, as their mean, in eV", "methods_and_checks": ["Single points, in VASP unless another code is named, on r²SCAN+rVV10 structures that the learned potential PET-MAD searched, at 0 K with static nuclei. One-shot HSE06 is HSE06's energy and levels on r²SCAN+rVV10's orbitals, without self-consistency. The crystals' ionisation energies in HSE06, one-shot or self-consistent, against 9 from photoemission on oxides and GaN: 7% off on average (our mark is 10%), and 3 are too large in size; the changes between them are 71% off (mark 50%), and 24 of 27 go the right way. This missed our marks. A search with twice the effort, from another seed, found a lower form, by over 0.02 J/m², in 0 of 40 bare films that keep their phase. The largest gain was 0.00 J/m², or 0% of their mean surface energy. The records give the forms so found, but a film with no such start may have missed as much. One-shot gaps are wider than self-consistent ones by 10% in TiO2, 32% in CeO2, and within 5% of them in our other compounds that had both."], "members": [{"member": "at its crystal's own lattice", "r²SCAN+rVV10": 7.27, "one-shot HSE06": 8.0, "HSE06": 7.97}, {"member": "with its lattice free", "r²SCAN+rVV10": 7.27, "one-shot HSE06": 8.01, "HSE06": 7.97}], "agreement": {"margin": 0.05, "all methods": {"on_each_member's_sign": {"agree": 2, "disagree": 0}, "on_each_pair's_order": {"agree": 0, "disagree": 0, "too_close_to_tell": 1}}, "one-shot HSE06 against r²SCAN+rVV10": {"on_each_member's_sign": {"agree": 2, "disagree": 0}, "on_each_pair's_order": {"agree": 0, "disagree": 0, "too_close_to_tell": 1}, "mean_difference": 0.735, "mean_absolute_difference_as_percent_of_the_mean_size": 10.1, "mean_absolute_difference_in_changes_between_members_as_percent_of_their_mean_size": null}, "HSE06 against r²SCAN+rVV10": {"on_each_member's_sign": {"agree": 2, "disagree": 0}, "on_each_pair's_order": {"agree": 0, "disagree": 0, "too_close_to_tell": 1}, "mean_difference": 0.7, "mean_absolute_difference_as_percent_of_the_mean_size": 9.6, "mean_absolute_difference_in_changes_between_members_as_percent_of_their_mean_size": null}}}]}